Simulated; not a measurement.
{"formula": "NaAgCrCl6", "space_group": "C2", "property": "altermagnetism and spin splitting", "method": {"name": "r²SCAN+U (U = 1 eV on Cr)", "program": "dft", "known_error": "Its classing of a given order agreed with a second analysis for all 137 antiferromagnets in our tests, so it is as sure as the calculated order and structure."}, "notes": ["In the calculated order, spins are opposed in half of the Cr–Cr pairs at 6.08 Å and in all at 6.32 Å. The real crystal's pattern can be another.", "The remaining notes are on the crystal's structure and ground state.", "r²SCAN+U can choose the wrong magnetic order, or give one to a crystal that really has none."], "caution": "The crystal's structure or ground state is in some doubt; see the notes after the results.", "values": {"is_altermagnet": false, "largest_spin_moment_within_a_sphere_μB": 2.7}, "structure": {"cell": {"a": 6.636, "b": 10.758, "c": 6.085, "beta": 93.45}, "sites": [["Na", "2a", 0, 0, 0], ["Ag", "2b", 0, 0.6672, 0.5], ["Cr", "2b", 0, 0.3293, 0.5], ["Cl", "4c", 0.1357, 0.4918, 0.7333], ["Cl", "4c", 0.1494, 0.1853, 0.74], ["Cl", "4c", 0.2042, 0.8294, 0.7052]], "relaxed_in": "r²SCAN+U (U = 1 eV on Cr)", "starting_structure": "a calculated one from the Alexandria database"}, "ground_state": {"method": "r²SCAN+U", "program": "dft", "energy_above_hull_meV_per_atom": 32, "magnetic_order": "antiferromagnetic"}, "notes_on_the_results": {"notes": ["It isn't an altermagnet, since a translation takes one spin's atoms to the other's, which makes the two spins' bands the same at every k-point. None of the orders that were searched is one.", "The remaining notes are on the crystal's structure and ground state.", "The crystal's relaxation began in space group P312 with 9 atoms in the primitive cell, and didn't keep that symmetry.", "Against the structure on which the magnetic orders were first compared, the lowest one's relaxation strains the crystal by up to 5.5% and shifts atoms by up to 0.15 Å.", "The crystal has moments on Ag, which has no U, and in our tests on such compounds the gap in r²SCAN+U was typically a third of HSE06's."]}}